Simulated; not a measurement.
{"formula": "Ba8CuSi16", "space_group": "Pm", "property": "relaxed structure and formation energy", "method": {"name": "r²SCAN", "program": "dft", "known_error": "On alloys and other crystals with few anions or none in our tests, it missed measured formation enthalpies by 0.05 eV per atom and volumes by 1.5% on average. Its competing phases and elements may have used any of our builds. Put on one zero, their energies agreed within 0.13 meV per atom in nine of ten, but about one magnetic run in fifty ended in another state."}, "notes": ["A learned potential took the relaxation's first steps, and DFT finished it. No distortion of lower symmetry was looked for, except any that an order of spins or orbitals brings, so the crystal may be unstable against one.", "The hull is built from a list of measured and predicted phases of these elements, in the same method. Most of those were relaxed by a learned potential and then loosely by DFT, which in a few left the potential's cell as it was.", "In our tests the cohesive energies of 22 transition metals missed by 0.4 eV per atom on average, and a compound carries its elements' errors in proportion.", "The states at the Fermi level are averaged over about 0.1 eV.", "A label such as Ba1 counts that element's sites, in the structure's order.", "The formation energy is relative to bcc Ba, fcc Cu and diamond Si.", "The relaxed crystal is itself among the listed phases, one from the Materials Project."], "values": {"formation_energy_eV_per_atom": -0.418, "energy_above_hull_meV_per_atom": 31, "cohesive_energy_eV_per_atom": 4.21, "band_gap_eV": 0.0, "states_at_fermi_level_per_eV_per_atom": 0.16, "unenhanced_sommerfeld_coefficient_mJ_per_K2_per_mol_of_atoms": 0.37, "density_g_per_cm3": 3.71, "volume_Å3_per_atom": 28.83, "magnetic_order": "none", "dimensions_of_bonding": 3, "is_polar": true, "nearest_neighbours_Å": {"Cu–Si": 2.22, "Si–Si": 2.36, "Ba–Cu": 3.09, "Ba–Si": 3.32}, "neighbours": {"Ba1": "1 Cu at 3.09 Å and 10 Si at 3.32 to 3.74 Å [1 more Si at 4.24 Å]", "Ba2 and Ba4": "9 Si at 3.40 to 3.65 Å", "Ba3": "1 Cu at 3.17 Å and 11 Si at 3.45 to 3.88 Å [2 more Si at 4.54 Å]", "Ba5": "9 Si at 3.39 to 3.65 Å", "Ba6 and Ba8": "11 Si at 3.46 to 4.02 Å [2 more Si at 4.61 to 4.67 Å]", "Ba7": "9 Si at 3.37 to 3.68 Å and 2 Cu at 3.49 Å", "Cu": "3 Si (1 at 2.22 and 2 at 2.31 Å) and 4 Ba (1 at 3.09, 1 at 3.17 and 2 at 3.49 Å)", "Si1": "3 Si (2 at 2.40 and 1 at 2.44 Å), 5 Ba at 3.40 to 3.88 Å and 1 Cu at 3.69 Å", "Si2, Si4, Si5, Si6 and Si7": "3 Si at 2.36 to 2.44 Å and 5 Ba at 3.39 to 4.02 Å [more Ba from 4.54 Å]", "Si3": "1 Cu at 2.22 Å, 3 Si (1 at 2.36 and 2 at 2.39 Å) and 4 Ba (1 at 3.47, 2 at 3.68 and 1 at 3.78 Å) [1 more Ba at 4.24 Å]", "Si8, Si9, Si10 and Si12": "3 Si at 2.39 to 2.43 Å and 5 Ba at 3.32 to 3.58 Å", "Si11": "1 Cu at 2.31 Å, 3 Si (1 at 2.39, 1 at 2.40 and 1 at 2.64 Å) and 5 Ba at 3.37 to 3.74 Å"}, "lowest_mixture_of_other_formulas": [{"formula": "BaSi2", "space_group": "Pnma", "share_of_atoms": 0.736, "formation_energy_eV_per_atom": -0.456, "structure_is_from": "the Materials Project"}, {"formula": "Ba2CuSi3", "space_group": "Fddd", "share_of_atoms": 0.192, "formation_energy_eV_per_atom": -0.499, "structure_is_by_analogy": true}, {"formula": "Ba4Cu3Si20", "space_group": "Pm-3n", "share_of_atoms": 0.072, "formation_energy_eV_per_atom": -0.246, "structure_is_from": "the Materials Project"}], "energy_above_that_mixture_meV_per_atom": 31}, "structure": {"cell": {"a": 9.215, "b": 6.76, "c": 11.572, "beta": 90.51}, "sites": [["Ba", "1a", 0, 0, 0], ["Ba", "1a", 0.148, 0, 0.604], ["Ba", "1a", 0.4667, 0, 0.3265], ["Ba", "1a", 0.6538, 0, 0.7211], ["Ba", "1b", 0.1249, 0.5, 0.2206], ["Ba", "1b", 0.2924, 0.5, 0.8192], ["Ba", "1b", 0.63, 0.5, 0.1096], ["Ba", "1b", 0.7896, 0.5, 0.5091], ["Cu", "1a", 0.7154, 0, 0.139], ["Si", "1a", 0.046, 0, 0.3211], ["Si", "1a", 0.3387, 0, 0.8784], ["Si", "1a", 0.5404, 0, 0.0058], ["Si", "1a", 0.8318, 0, 0.444], ["Si", "1b", 0.2261, 0.5, 0.503], ["Si", "1b", 0.439, 0.5, 0.3824], ["Si", "1b", 0.7291, 0.5, 0.8244], ["Si", "1b", 0.9419, 0.5, 0.9463], ["Si", "2c", 0.3276, 0.1795, 0.0574], ["Si", "2c", 0.4411, 0.3236, 0.5616], ["Si", "2c", 0.8371, 0.1955, 0.2722], ["Si", "2c", 0.9439, 0.3236, 0.7671]], "relaxed_in": "r²SCAN", "before_relaxation": {"source": "a calculated one from the Materials Project", "space_group": "Pm", "cell": {"a": 9.158, "b": 6.769, "c": 11.584, "beta": 90.48}, "sites": [["Ba", "1a", 0, 0, 0], ["Ba", "1a", 0.1512, 0, 0.6078], ["Ba", "1a", 0.4693, 0, 0.3305], ["Ba", "1a", 0.6549, 0, 0.7201], ["Ba", "1b", 0.1257, 0.5, 0.2224], ["Ba", "1b", 0.2968, 0.5, 0.823], ["Ba", "1b", 0.6295, 0.5, 0.1131], ["Ba", "1b", 0.7964, 0.5, 0.5103], ["Cu", "1a", 0.7153, 0, 0.1436], ["Si", "1a", 0.0529, 0, 0.322], ["Si", "1a", 0.3358, 0, 0.8803], ["Si", "1a", 0.5448, 0, 0.0035], ["Si", "1a", 0.8371, 0, 0.4488], ["Si", "1b", 0.2233, 0.5, 0.5081], ["Si", "1b", 0.4368, 0.5, 0.3834], ["Si", "1b", 0.7238, 0.5, 0.8233], ["Si", "1b", 0.9374, 0.5, 0.9496], ["Si", "2c", 0.3299, 0.1803, 0.0606], ["Si", "2c", 0.4432, 0.3227, 0.5636], ["Si", "2c", 0.84, 0.1972, 0.2767], ["Si", "2c", 0.9439, 0.3225, 0.7696]]}}, "notes_on_the_results": {"notes": ["Learned potentials relaxed some other structures of this formula and put them higher, and DFT didn't calculate them. The nearest is in space group P1, and is estimated to lie about 130 meV per atom higher.", "No moments survive from a start with parallel spins.", "Its Fermi level lies about 0.4 eV above a gap of about 0.7 eV, with 1 electron between them for every 25 atoms."]}, "run_times": {"relaxation_and_ground_state": ["The learned potential PET-MAD, first guess at the structure, which DFT may not use (25 atoms): 16 s on 4 vCPUs (AMD EPYC).", "r²SCAN single point, 5 runs (25 atoms): from 13 s (48 k-points, light settings) to 64 s (120 k-points, spin-polarised) on 16 vCPUs (AMD EPYC), summing to 2.5 min.", "r²SCAN relaxation (25 atoms, 60 k-points, 6 steps): 38 s on 16 vCPUs (AMD EPYC).", "r²SCAN single point with band energies (25 atoms, 72 k-points, bands at 117 k-points): 53 s on 16 vCPUs (AMD EPYC).", "Together these used 66 vCPU-minutes."]}}